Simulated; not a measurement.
{"material": "amorphous Ge₂Sb₂Se₅", "nominal_atomic_percent": {"Ge": 22.22, "Sb": 22.22, "Se": 55.56}, "how_its_cells_were_made": "A learned potential (a NEP) cooled 6 melts of about 99 atoms (starting temperature 1200 K) at 0.7 K/ps, under 0.3 GPa, and another, PET-MAD, annealed them. VASP, in r²SCAN+rVV10 without spin, then relaxed each glass's atoms and volume at 0 K. The melts were cooled under a load, which was chosen to bring six trial glasses near their measured densities. So fast a quench leaves more disorder than a real glass has, and the composition may really crystallise or unmix.", "cell": "Number 4 of 6. One cell's values scatter about the glass's.", "atoms_in_the_cell": {"Ge": 22, "Sb": 22, "Se": 55}, "structure": {"method": "A learned potential's quench, last relaxed in r²SCAN+rVV10 by our DFT code.", "cubic_cell_side_angstrom": 14.341, "positions_angstrom": {"Ge": [[1.62, 9.99, 9.31], [11.17, 13.04, 5.13], [0.12, 11.99, 10.88], [4.58, 5.62, 3.21], [2.65, 4.73, 7.18], [9.13, 13.57, 2.23], [10.21, 7.37, 3.94], [5.1, 3.25, 9.27], [13.23, 13.4, 3.61], [8.28, 2.73, 8.28], [3.24, 9.88, 5.41], [7.03, 0.13, 10.01], [1.11, 0.77, 13.27], [11.47, 3.66, 8.2], [14.06, 7.96, 11.94], [1.57, 7.96, 7.69], [6.57, 9.34, 0.61], [10.13, 6.81, 9.45], [4.99, 12.04, 8.34], [9.7, 11.1, 4.73], [6.73, 13.09, 1.65], [13.85, 12.98, 7.16]], "Sb": [[7.1, 8.58, 8.34], [3.23, 7.02, 13.65], [0.85, 2.95, 3.83], [0.44, 9.06, 5.5], [6.58, 11.81, 12.26], [10.82, 3.86, 3.35], [5.19, 2.2, 1.76], [7.54, 6.93, 1.24], [12.99, 12.19, 0.11], [13.7, 0.48, 1.07], [12.71, 1.01, 9.75], [9.02, 2.5, 0.0], [2.06, 3.64, 11.22], [6.51, 7.47, 3.89], [2.16, 11.97, 2.27], [6.61, 14.18, 5.62], [2.31, 6.9, 3.86], [10.95, 9.4, 11.75], [6.99, 11.19, 5.3], [1.28, 11.13, 13.96], [7.07, 6.07, 11.3], [13.74, 5.94, 0.72]], "Se": [[14.09, 11.15, 2.96], [0.68, 4.79, 5.6], [1.33, 7.75, 0.98], [4.03, 9.94, 8.66], [9.92, 3.2, 6.47], [12.73, 8.98, 13.67], [13.56, 2.6, 7.89], [3.14, 2.08, 13.03], [1.81, 0.19, 1.98], [12.7, 2.24, 4.02], [10.67, 2.76, 10.25], [4.25, 13.37, 6.55], [4.63, 3.35, 4.02], [9.68, 9.01, 8.68], [1.94, 8.6, 11.48], [12.48, 13.06, 11.99], [5.13, 14.22, 3.08], [2.08, 13.01, 12.32], [1.04, 4.03, 1.42], [9.55, 0.37, 4.3], [6.45, 8.55, 10.86], [10.95, 4.07, 0.68], [4.69, 5.4, 10.23], [8.46, 6.08, 4.95], [8.28, 10.57, 13.8], [13.96, 5.63, 12.44], [8.11, 5.66, 8.95], [10.2, 0.18, 0.35], [6.07, 10.93, 2.44], [5.7, 13.65, 13.95], [12.87, 8.81, 10.07], [8.53, 13.25, 11.35], [4.84, 13.56, 10.18], [12.04, 5.96, 8.41], [3.65, 9.01, 3.07], [7.7, 2.72, 2.24], [4.74, 5.39, 0.83], [4.5, 9.36, 13.74], [13.42, 10.66, 7.08], [11.54, 13.58, 7.47], [0.55, 13.97, 5.32], [0.77, 13.7, 9.05], [12.15, 5.97, 4.01], [10.08, 11.41, 2.37], [8.18, 0.14, 7.93], [14.18, 2.22, 11.69], [1.21, 5.89, 8.8], [7.31, 11.28, 8.09], [3.63, 7.41, 6.26], [9.86, 8.0, 1.7], [10.16, 6.87, 11.84], [6.55, 2.28, 10.95], [6.03, 3.2, 7.12], [2.91, 2.35, 9.04], [11.05, 9.19, 5.19]]}}, "density": {"method": "The volume that VASP's r²SCAN+rVV10 gave after the learned potential's quench.", "known_error": "It was about 4% under the measured density in 32 chalcogenide glasses and films.", "g_per_cm3": 4.85}, "thermal_conductivity": {"method": "Calculated by the harmonic theory of Allen and Feldman, in r²SCAN+rVV10 without spin, by our plane-wave PAW DFT code. That relaxed the cell's atoms again at its volume, to 0.003 eV/Å, and found its force constants by perturbation theory, at 300 eV and Γ. They were interpolated to 4×4×4 wavevectors, with the long-ranged forces of the Born charges. A mode's diffusivity sums its couplings to the others by the heat flux, and we gave that sum's delta function a Gaussian's standard deviation of 0.37 meV, which is four spacings of the lower half of the modes. The modes have Bose–Einstein statistics, and the structure is frozen at every temperature. Anharmonicity, the long free paths of sound waves, any electrons' heat and a film's interfaces are left out.", "known_error": "It usually reads low, and it failed its check on changes. For about 35 chalcogenide glasses and films at room temperature, it gave a median of about 0.75 of the measured value, and 0.6 to 1.15 for eight in ten. Most bulk selenides read about 0.7, as did Ge₂Sb₂Te₅, the best-measured film, while one laboratory's films and two Te-rich glasses mostly read high. It followed the changes among bulk Ge–Ga–Se glasses, but among like tellurides it did worse than assuming none. Other temperatures are unchecked, and many such glasses soften or crystallise below 600 K.", "cautions": ["Some of these results are doubtful; see the notes after them."], "at_300_k_w_per_m_k": 0.169, "along_x_y_and_z_at_300_k_w_per_m_k": [0.153, 0.183, 0.169], "by_temperature_w_per_m_k": {"100 K": 0.151, "150 K": 0.161, "200 K": 0.165, "250 K": 0.167, "300 K": 0.169, "400 K": 0.17, "500 K": 0.17, "600 K": 0.171}, "notes_on_the_results": {"cautions": ["In this cell, some interpolated modes away from Γ are imaginary, and are left out."]}}, "dielectric_response": {"method": "Perturbation theory in r²SCAN+rVV10 by our DFT code, on one shifted k-point, with the ions' part from the harmonic modes at Γ. One soft mode can dominate that part in a cell.", "known_error": "These weren't checked against measurements, and defect levels in a quenched cell's gap can inflate them. In 99 chalcogenide cells the electronic constant was a median 6% above that of a method in VASP, and the static one 9%. In this cell, the program warned that the k-points may be too few for this response.", "electronic_dielectric_constant": 10.3, "static_dielectric_constant": 22.8, "mean_born_charges_e": {"Ge": 2.17, "Sb": 2.5, "Se": -1.87}}, "run_times": ["r²SCAN+rVV10 relaxation, perturbation theory with a field and Allen–Feldman sums in our DFT code (99 atoms): 1,164 s on 16 vCPUs (AMD EPYC)."]}